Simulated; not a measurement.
{"formula": "AgZn2GaSe4", "space_group": "I-42m", "property": "point defect", "of": {"defect": "Zn on Ag's site"}, "method": {"name": "r²SCAN supercell at one k-point, searched from several starting structures in PBEsol, corrected for its size, and set against HSE06's band edges", "program": "VASP 6.6.1, with our DFT code for the band edges and the permittivity, and pydefect 0.10.1 for the correction", "known_error": "This sort of defect wasn't checked systematically, but donors' levels deeper than 0.1 eV were 0.4 eV from measured ones on average, and anion vacancies' 0.6 eV; formation energies were 0.5 eV off for Schottky and Frenkel pairs, nearly all in halides, and a like calculation of neutral oxygen vacancies was 0.8 eV off."}, "notes": ["Charges from +1 to −1 were calculated, in a supercell of 48 atoms whose images lie 10.8 Å apart. There, at one mean-value k-point, away from Γ, VASP relaxed eleven defect structures with PBEsol, and then, with r²SCAN, the best at each charge that the defect held. A relaxation stops, often at its first step in the second functional, once it is predicted to gain under 4 meV more in the first or 8 meV in the second, and that gain is counted. One that runs out of steps may have up to 50 meV left. The size correction (after Kumagai and Oba) uses a static permittivity of 10.0 to 10.1 by axis.", "Only the nearest neighbours are listed, so longer bonds may be left out.", "The remaining notes are on the crystal's structure and ground state.", "r²SCAN puts Cu's and Ag's filled d levels too high, so such a compound's gap is typically 0.6 to 1.1 eV too narrow, and can close."], "caution": "Some of these results are doubtful; see the notes after them.", "structure": {"cell": {"a": 5.823, "c": 11.212}, "sites": [["Ag", "2a", 0, 0, 0], ["Zn", "4d", 0, 0.5, 0.25], ["Ga", "2b", 0, 0, 0.5], ["Se", "8i", 0.2346, 0.2346, 0.3707]], "relaxed_in": "r²SCAN", "starting_structure": "a calculated one from the Materials Project"}, "values": {"host_band_gap_eV": 1.84, "stable_charges": [1, 0], "transition_levels": [{"charges": "+1/0", "above_valence_band_eV": 1.82, "below_conduction_band_eV": 0.02, "kind": "shallow donor"}], "formation_energy_with_fermi_level_at_valence_band_top_eV": {"+1": -0.77, "0": 1.05}, "formation_energy_with_fermi_level_in_mid_gap_eV": 0.15, "growth_for_these_energies": {"favours_the_defect": "most", "chemical_potentials_from_elements_at_0_K_eV": {"Zn": -1.07, "Ag": 0.0}, "in_equilibrium_with": ["the phases into which the crystal would decompose, in its place", "elemental Ag", "solid AgGaSe₂ from the Materials Project", "solid ZnGa₂Se₄ from the Materials Project"]}, "opposite_growth": {"chemical_potentials_from_elements_at_0_K_eV": {"Zn": -1.67, "Ag": -0.2}, "in_equilibrium_with": ["the phases into which the crystal would decompose, in its place", "solid ZnSe from the Materials Project", "solid AgGaSe₂ from the Materials Project", "solid AgSe₂ (structure by analogy)", "solid Ag₉GaSe₆ from the Materials Project"], "adds_to_formation_energy_eV": 0.4}}, "ground_state": {"method": "r²SCAN", "program": "our DFT code", "energy_above_hull_meV_per_atom": 9, "magnetic_order": "none"}, "notes_on_the_results": {"notes": ["Aligned by the mean electrostatic potential, HSE06's valence-band top lies 0.36 eV below r²SCAN's, and its conduction-band bottom 0.22 eV above r²SCAN's, whose gap is 1.25 eV with the supercell's settings. Unless it is said below, a deep level stays put while those edges move, so its depth changes by that edge's shift.", "The level (+1/0) is shallow: no deeper state of its electron was found by a search that began in PBEsol, and a hydrogen-like model with a calculated band mass of 0.13 free-electron masses binds it by roughly 0.017 eV.", "At a charge of +1, it has 4 Se at 2.49 Å, where Ag had 4 Se at 2.62 Å.", "These energies put the crystal 9 meV per atom above its competing phases of other formulas, which is within the functional's error, so it is taken as level with them, which narrows the chemical potentials' range or fixes them.", "At a charge of −1 the extra electrons spread widely from each of the search's usual starting structures that settled in PBEsol, whose conduction band lies too low. So four distorted starting structures were relaxed again at a k-point where that band lies 0.55 eV higher. The lowest structure that kept those electrons localised was relaxed in r²SCAN at the usual k-point, and kept them there too.", "With the Fermi level at the valence-band top, the formation energy is 3.99 eV at a charge of −1. By these runs that charge is never stable, and in a larger cell the defect may not keep it.", "With the Fermi level less than 0.77 eV above the valence-band top its energy is below zero, so it would form until it had pushed the Fermi level back.", "The remaining notes are on the crystal's structure and ground state.", "Learned potentials relaxed some other structures of this formula and put them higher, and DFT didn't calculate them, so one may still be lower."]}, "run_times": {"this_property": ["Our DFT code, r²SCAN single point (8 atoms, 75 k-points): 5 s on 4 vCPUs (Intel Xeon 6975P-C).", "Our DFT code, HSE06 single point (8 atoms, 75 k-points): 35 s on 16 vCPUs (AMD EPYC).", "Our DFT code, r²SCAN single point with band energies (8 atoms, 5×5×5 k-mesh, bands at 4 k-points): 9 s on 4 vCPUs (AMD EPYC).", "Our DFT code, r²SCAN DFPT Γ-point phonons, permittivity and Born charges with their ground state (8 atoms, 147 k-points, 8×8×8 k-mesh for the density and further k-points of its own for the field's response): 74 s on 16 vCPUs (AMD EPYC).", "pydefect, finite-size charge corrections, 12 runs: 2 s each on 4 vCPUs, summing to 24 s.", "Its runs, timed or not, include those on the perfect crystal, and any on an element, but not those behind its hull of competing phases."]}}